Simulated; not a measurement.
{"formula": "KGaF4", "space_group": "Cmcm", "property": "relaxed structure and formation energy", "method": {"name": "r²SCAN", "program": "dft", "known_error": "On oxides and halides in our tests, it missed measured formation enthalpies by 0.07 eV per atom and volumes by 1% on average. Its competing phases and elements may have used any of our builds. Put on one zero, their energies agreed within 0.13 meV per atom in nine of ten, but about one magnetic run in fifty ended in another state."}, "notes": ["A learned potential took the relaxation's first steps, and DFT finished it. No distortion of lower symmetry was looked for, except any that an order of spins or orbitals brings, so the crystal may be unstable against one.", "The hull is built from a list of measured and predicted phases of these elements, in the same method. Most of those were relaxed by a learned potential and then loosely by DFT, which in a few left the potential's cell as it was.", "A label such as F1 counts that element's sites, in the structure's order.", "The formation energy is relative to bcc K, α-Ga and F₂ molecules.", "The gap of a halide in r²SCAN is typically 25 to 35% too narrow, by our tests."], "values": {"formation_energy_eV_per_atom": -3.026, "energy_above_hull_meV_per_atom": 0, "cohesive_energy_eV_per_atom": 4.23, "band_gap_eV": 6.48, "gap_is_direct": false, "least_direct_gap_eV": 6.72, "density_g_per_cm3": 3.49, "volume_Å3_per_atom": 14.67, "magnetic_order": "none", "dimensions_of_bonding": 3, "is_polar": false, "nearest_neighbours_Å": {"Ga–F": 1.83, "K–F": 2.64}, "neighbours": {"K": "7 F (4 at 2.64, 2 at 2.69 and 1 at 2.84 Å) [2 more F at 3.34 Å]", "Ga": "6 F (2 at 1.83, 2 at 1.93 and 2 at 1.94 Å) [GaF₆ octahedron]", "F1": "2 Ga at 1.94 Å (180° apart)", "F2": "2 Ga at 1.93 Å (153° apart) and 1 K at 2.84 Å", "F3": "1 Ga at 1.83 Å and 3 K (2 at 2.64 and 1 at 2.69 Å)"}, "shortest_distances_of_other_pairs_Å": {"Ga–Ga": 3.77, "K–Ga": 3.78, "K–K": 3.87}, "lowest_mixture_of_other_formulas": [{"formula": "K2GaF5", "space_group": "C2/m", "share_of_atoms": 0.667, "formation_energy_eV_per_atom": -3.066, "structure_is_by_analogy": true}, {"formula": "GaF3", "space_group": "R-3c", "share_of_atoms": 0.333, "formation_energy_eV_per_atom": -2.903, "structure_is_from": "the Materials Project"}], "energy_above_that_mixture_meV_per_atom": -14}, "measured": ["Measured on KGaF4 (Pnma): volume 14.56 Å³/atom (diffraction)."], "structure": {"cell": {"a": 3.873, "b": 12.07, "c": 7.532}, "sites": [["K", "4c", 0, 0.2718, 0.25], ["Ga", "4a", 0, 0, 0], ["F", "4b", 0, 0.5, 0], ["F", "4c", 0, 0.0368, 0.25], ["F", "8f", 0, 0.1485, 0.548]], "relaxed_in": "r²SCAN", "before_relaxation": {"source": "a calculated one from the Open Quantum Materials Database", "space_group": "Cmcm", "cell": {"a": 3.863, "b": 11.519, "c": 7.489}, "sites": [["K", "4c", 0, 0.2732, 0.25], ["Ga", "4a", 0, 0, 0], ["F", "4b", 0, 0.5, 0], ["F", "4c", 0, 0.0419, 0.25], ["F", "8f", 0, 0.1558, 0.5522]]}}, "notes_on_the_results": {"notes": ["Through its 6 F, Ga shares corners with 4 Ga (Ga–F–Ga 153 to 180°). That count leaves out K.", "Another structure of this formula, a measured one (COD 1000272) in space group Pnma, lies 2 meV per atom below the crystal, which counts as a tie, and has nearly the same volume.", "No moments survive from a start with parallel spins.", "The band gap is indirect, from the zone-boundary point k = (0.5, 0.5, 0) to Γ. The least direct gap lies at Γ. Here k is in the reciprocal axes of the conventional cell."]}, "run_times": {"relaxation_and_ground_state": ["The learned potential PET-MAD, first guess at the structure, which DFT may not use (12 atoms): 15 s on 4 vCPUs (AMD EPYC).", "r²SCAN single point, 2 runs (12 atoms): 13 s (48 k-points, spin-polarised) and 21 s (240 k-points) on 4 vCPUs (Intel Xeon).", "r²SCAN relaxation (12 atoms, 48 k-points, 4 steps): 15 s on 4 vCPUs (Intel Xeon).", "r²SCAN single point with band energies, 2 runs (12 atoms, 48 k-points): 11 s (bands at 10 k-points) and 20 s (bands at 82 k-points) on 4 vCPUs (Intel Xeon).", "Together these used 6.3 vCPU-minutes."]}}